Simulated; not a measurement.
{"formula": "K3Na3N2O8", "space_group": "Pbcn", "property": "refractive index and optical absorption", "method": {"name": "r²SCAN by independent particles, moved to HSE06's gap, without excitons, local fields, phonons or spin–orbit coupling", "program": "dft", "known_error": "In our tests on 54 crystals with direct gaps over 1.2 eV, it missed the refractive index measured below the gap by 3% on average, while Abbe numbers were about a quarter too high, and absorption near the edge was often only half the measured."}, "notes": ["The onsets share the error of HSE06's gap. In our tests on 19 crystals other than halides to which it gave over 6 eV, HSE06 missed the measured gap, mostly an edge of absorption, by 0.65 eV on average, and was usually too narrow.", "The remaining notes are on the crystal's structure and ground state.", "The gap in r²SCAN is typically 20 to 30% too narrow, by our tests."], "structure": {"cell": {"a": 7.253, "b": 16.022, "c": 6.976}, "sites": [["K", "4c", 0, 0.0103, 0.25], ["K", "8d", 0.2081, 0.3674, 0.0865], ["Na", "4c", 0, 0.2077, 0.25], ["Na", "4c", 0, 0.5302, 0.25], ["Na", "4c", 0, 0.7424, 0.25], ["N", "8d", 0.2399, 0.3696, 0.5177], ["O", "8d", 0.0785, 0.1348, 0.9599], ["O", "8d", 0.1444, 0.3016, 0.4488], ["O", "8d", 0.1625, 0.4434, 0.4514], ["O", "8d", 0.2307, 0.3688, 0.7166]], "relaxed_in": "r²SCAN", "starting_structure": "a calculated one from the Materials Project"}, "values": {"refractive_index_at_long_wavelengths": 1.58, "electronic_permittivity": 2.5, "refractive_index_at_589_nm": 1.59, "birefringence_at_long_wavelengths": 0.001, "birefringence_at_589_nm": 0.001, "abbe_number": 68, "onset_of_direct_absorption_at_1_per_μm_eV": 7.44, "onset_above_band_gap_eV": 1.2, "onset_of_direct_absorption_at_10_per_μm_eV": 7.86, "direct_absorption_at_589_nm_per_μm": 0, "efficiency_of_an_ideal_solar_cell_0.5_μm_thick_by_direct_absorption_percent": 0.0}, "ground_state": {"method": "r²SCAN", "program": "dft", "energy_above_hull_meV_per_atom": 0, "magnetic_order": "none"}, "notes_on_the_results": {"notes": ["Every transition is moved up by 1.14 eV, which makes the least direct gap 6.24 eV, as in HSE06. That is also its band gap.", "The transition across r²SCAN's least direct gap, at Γ, is forbidden or nearly so: its Kane energy 2|p|²/m is under 0.01 eV. The first transition at that point whose mean Kane energy is 1 eV or more lies 1.28 eV higher.", "Direct absorption that is under 1 per μm, but can still matter in a thick piece, begins at the least direct gap of 6.24 eV.", "Some polarisation reaches 1 per μm at 7.35 eV, and at 7.49 eV all of them do, a spread of 0.14 eV. By axis, it is first reached at 7.35 eV along a, 7.43 eV along b and 7.49 eV along c.", "Up to 13 eV, the mean ε₂, smoothed by 0.1 eV, has peaks of 2.6 at 10.3 eV and 2.8 at 11.3 eV."]}, "run_times": {"this_property": ["HSE06 single point with band energies (64 atoms, 8 k-points, bands at 5 k-points): 48 s on 32 vCPUs (AMD EPYC).", "r²SCAN single point with independent-particle optics (64 atoms, 24 k-points, 12-point k-mesh for the optics, 403 bands, k·p interpolation between the k-points): 76 s on 16 vCPUs (AMD EPYC).", "r²SCAN single point with independent-particle optics (64 atoms, 24 k-points, 1 k-point for the optics, 115 empty bands): 44 s on 16 vCPUs (AMD EPYC).", "Together these used 58 vCPU-minutes."]}}